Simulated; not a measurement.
{"title": "On fluorinated monoclinic HfO₂(-111), with 18.3 F per nm², one Hf atom takes 1 OH in exchange for the surface's halide", "sort": "ligand exchange", "process": "A model of a step in thermal atomic layer etching. Materials and reagents are varied systematically, so this pair needn't be a known or workable etch.", "surface": "fluorinated monoclinic HfO₂(-111), with 18.3 F per nm². The reacting atom is one of the top Hf atoms, chosen for its bonds to F. As prepared it has 5 F and 3 O as neighbours, of which 1 F is terminal. But the starting surface here is a rebuilt form that a search found, 1.19 eV below the prepared one in r²SCAN+rVV10, in which the Hf atom has already come out onto the surface, 6.3 Å from its site, and has 6 F as neighbours. An O and an F have also traded sites 8 Å from that atom, which gives 0.2 eV of that gain.", "notation": "Each energy is that of its equation's right side less the left, so it's negative where energy is released. What isn't in square brackets is a gas.", "series": [{"series": "On fluorides and fluorinated surfaces, a metal atom takes 1 OH in exchange for the surface's halide", "what_changes": "the surface", "here": "fluorinated monoclinic HfO₂(-111), with 18.3 F per nm²"}, {"series": "On fluorinated monoclinic HfO₂(-111), with 18.3 F per nm², one Hf atom takes 1 of an anionic ligand in exchange for the surface's halide", "what_changes": "the ligand", "here": "OH"}, {"series": "On fluorinated monoclinic HfO₂(-111), with 18.3 F per nm², one Hf atom takes one OH after another", "what_changes": "their number", "here": 1}], "method": {"slab": "The slab was cut from the bulk crystal, with 3 trilayers, of which the lowest is held. Some of the top layer's O were each exchanged for two F, at places that were sought with the learned potential PET-MAD and ranked in r²SCAN+rVV10. That layer is an oxyfluoride, with about a quarter of the F below the surface. Its back has the same ending, which is held too. For this record DFT relaxed all but the 48 held atoms of the slab's 132 (Hf₃₆O₄₈F₄₈), in a periodic cell of 11.87 by 12.09 Å at 114° (1.31 nm²) that is 30 Å high.", "dft": "Plane-wave PAW DFT in our DFT code, with a cutoff of 570 eV (around which the plane waves fade out), the Γ point alone, Gaussian smearing of 0.02 eV and a dipole correction. Each gas is one molecule in a box, at the same cutoff. Structures were converged on r²SCAN+rVV10's own forces, to 0.03 eV/Å unless a doubt says otherwise, by our optimiser, in which a learned potential only chooses the next point. Each energy is then a single point with a search for lower electronic states, magnetic ones included. The values in HSE06-D3(BJ), rev-vdW-DF2, RPBE and ωB97M-V are such single points on r²SCAN+rVV10's structures, and not those methods' own minima or saddles. RPBE has no dispersion term, so can put a state that dispersion binds, as it does a large adsorbed molecule, far too high.", "search": "Each changed surface was searched with the potential PET-MAD-S 1.6, learned from r²SCAN without spin, with D3(BJ) added, in 432 to 816 relaxations from random starts, short hot dynamics, ligands placed anew and hops of anions. Only forms in which every ligand is whole and bonded to the reacting atom, and no other metal atom has moved by over 1.6 Å, were counted. Those counts include a deeper search, from new starts and with more moves of anions, for the starting surface, the surface with 1 OH on its Hf atom and 1 F fewer and the surface without its Hf atom and 4 F. The prepared surface stays the start unless DFT puts another form over 0.1 eV lower. A further search began from a form of the state before that DFT had relaxed. More starts were then made from these states' forms and their relatives' (with other ligands, or more or fewer, on this slab or a like one), and most were first relaxed and ranked with a second learned potential. Such a start led DFT to the given form of [the starting surface], [the surface with 1 OH on its Hf atom and 1 F fewer] and [the surface without its Hf atom and 4 F]. This record's counts and times leave out that ranking, and the starts that weren't kept. Molecules' shapes and spins were searched with the learned potential OrbMol-v2. DFT relaxed the lowest one or few of each, and its own lowest is given. A lower form may exist."}, "known_errors": ["This sort missed our check against the temperatures at which chlorosilanes and TiCl₄ begin to etch fluoride powders, which tests only an order. Over 17 cases, the energy of an atom's whole removal from one flat face in r²SCAN+rVV10 put 28 of 38 like pairs (74%) in the measured order, where the mark was 75% and chance gives 50%. Those cases rest on seven slabs, and no other ligand or sort of surface was tested.", "A search with twice the effort and another seed led DFT to a form of one of the changed surfaces over 0.1 eV lower in 11 of 46 repeated cases (by up to 1.33 eV). Those repeats were made without any deeper search. On halides, slabs with 1.5 to 2.1 times the atoms changed 12 cases' energies by 0.076 eV on average (2.1% of their mean size), and by at most 0.22. VASP, on the same structures and where it found the same total moments, changed 26 cases' energies by 0.035 eV on average (1.3% of their mean size), and by at most 0.18. A finer k-mesh changed 24 cases' energies by 0.007 eV on average (0.2% of their mean size), and by at most 0.08.", "With two or more ligands on the atom, one search alone can miss a far lower form. ", "Molecules and crystals passed our check of the changes between like cases, against measured or tabulated enthalpies, which include the vibrations that these energies lack. r²SCAN+rVV10's mean errors, with their shares of the enthalpies' mean size, were 0.17 eV (5%) for 19 sublimations of halides, 0.10 eV (9%) for 13 gaseous dimers and adducts, 0.31 eV (33%) for 9 gas reactions that each exchange two to four F for Cl (half of it from InF₃ alone) and 0.33 eV (35%) for 4 reactions that form gaseous acetylacetonates. In the first two groups its values mostly lie above the enthalpies. On r²SCAN+rVV10's structures the four shares were 4, 8, 50 and 52% in HSE06-D3(BJ); 11, 10, 39 and 46% in rev-vdW-DF2; 43, 42, 41 and 53% in RPBE; 4, 5, 35 and 24% in ωB97M-V.", "Energies are electronic ones, extrapolated to no smearing, with no zero-point, thermal or entropy terms and no spin–orbit coupling. They hold for this slab and coverage, and the slab's size wasn't varied for this case.", "These are differences between minima. No barrier was calculated, nor any decomposition of the ligands, and each gas is the one written molecule, though some would condense or form larger ones."], "values": [{"quantity": "energy to take up the last ligand from its acid", "definition": "[the starting surface] + H₂O → [the surface with 1 OH on its Hf atom and 1 F fewer] + HF", "eV": {"r²SCAN+rVV10": 0.14, "HSE06-D3(BJ)": 0.26, "rev-vdW-DF2": 0.35, "RPBE": 1.23, "ωB97M-V": 0.04}, "agreement": "The 4 methods with dispersion agree on the sign, and span 0.31 eV, at least twice the size of r²SCAN+rVV10's value. RPBE, without dispersion, has the same sign as r²SCAN+rVV10."}, {"quantity": "energy for the atom to leave with its ligands", "definition": "[the surface with 1 OH on its Hf atom and 1 F fewer] → [the surface without its Hf atom and 4 F] + HfF₃(OH)", "eV": {"r²SCAN+rVV10": 3.13, "HSE06-D3(BJ)": 2.78, "rev-vdW-DF2": 2.31, "ωB97M-V": 3.27}}, {"quantity": "energy for the atom to leave as its plain halide", "definition": "[the starting surface] → [the surface without its Hf atom and 4 F] + HfF₄", "eV": {"r²SCAN+rVV10": 2.78, "HSE06-D3(BJ)": 2.59, "rev-vdW-DF2": 2.19, "RPBE": 1.03, "ωB97M-V": 2.87}, "agreement": "The 4 methods with dispersion agree on the sign, and span 0.68 eV, or 24% of r²SCAN+rVV10's value. RPBE, without dispersion, has the same sign as r²SCAN+rVV10."}, {"quantity": "energy of the whole removal from this site", "definition": "[the starting surface] + H₂O → [the surface without its Hf atom and 4 F] + HfF₃(OH) + HF", "eV": {"r²SCAN+rVV10": 3.27, "HSE06-D3(BJ)": 3.04, "rev-vdW-DF2": 2.67, "RPBE": 1.56, "ωB97M-V": 3.31}, "agreement": "The 4 methods with dispersion agree on the sign, and span 0.64 eV, or 20% of r²SCAN+rVV10's value. RPBE, without dispersion, has the same sign as r²SCAN+rVV10."}], "notes": ["With 1 OH, 1 of the surface's own O has changed site. That state's energy includes this, on which the methods can differ much.", "With 1 OH, the Hf atom has moved 6.5 Å from its place in the rebuilt surface."], "states": {"about": "All of these are r²SCAN+rVV10's, unless a key names another method. An atom's number is its place in the cell, and a bonded neighbour is any atom within about 1.3 times the sum of the covalent radii. A slab's gap and edges are those of the whole thin slab at its k-points, surface states and underside included, so they aren't the material's own. Where a molecule has no bound empty level, its LUMO is a state of its box. The dipole is the whole cell's, and is positive where its positive end is on top. Numbers differ from state to state. Positions are those of the reacting atom, its ligands and their bonded neighbours, or of the atoms around a vacancy, with the vacuum along +z.", "each": [{"state": "the starting surface", "formula": "Hf₃₆O₄₈F₄₈", "other_starts_relaxed_by_dft_lie_higher_by_eV": [0.22, 0.35, 0.62, 0.67, 0.68, 0.76, 0.77, 0.9, 1.19], "bonded_neighbours_Å": {"Hf112": "F127 1.88, F131 1.89, F95 1.89, F125 2.19, F130 2.20, F128 2.22"}, "bonds_that_tie_it_to_the_surface_Å": {"Hf112": [2.19, 2.2, 2.22]}, "bader_charges_e": {"Hf112": 2.85}, "gap_eV": {"r²SCAN+rVV10": 5.09, "HSE06-D3(BJ)": 6.27}, "band_edges_from_the_vacuum_eV": {"r²SCAN+rVV10": {"highest_filled": -9.91, "lowest_empty": -4.83}, "HSE06-D3(BJ)": {"highest_filled": -10.78, "lowest_empty": -4.51}}, "dipole_e_Å": -0.24, "positions_Å": "F95 0.26 -3.77 18.75; Hf112 -0.50 -2.18 18.07; F125 -1.22 -0.74 16.59; F127 -1.98 -1.86 19.19; F128 0.85 -2.43 16.33; F130 -1.84 -3.41 16.84; F131 0.70 -0.86 18.68"}, {"state": "the surface with 1 OH on its Hf atom and 1 F fewer", "formula": "Hf₃₆HO₄₉F₄₇", "other_starts_relaxed_by_dft_lie_higher_by_eV": [0.34, 0.42, 0.43, 0.43, 0.58, 0.98, 1.05, 1.05, 1.05], "bonded_neighbours_Å": {"Hf111": "F123 1.88, F126 2.00, F131 2.01, F121 2.09, O132 2.03, O108 2.30"}, "bonds_that_tie_it_to_the_surface_Å": {"Hf111": [2.0, 2.01, 2.09, 2.3]}, "ligands'_bonds_to_metal_atoms_Å": ["OH: O132–Hf102 2.22, O132–Hf111 2.03"], "rise_from_its_starting_place_Å": -0.82, "bader_charges_e": {"Hf111": 2.83, "O132": -1.29, "sum over the ligands": -0.65}, "gap_eV": {"r²SCAN+rVV10": 5.01, "HSE06-D3(BJ)": 6.2}, "band_edges_from_the_vacuum_eV": {"r²SCAN+rVV10": {"highest_filled": -8.79, "lowest_empty": -3.78}, "HSE06-D3(BJ)": {"highest_filled": -9.65, "lowest_empty": -3.45}}, "dipole_e_Å": 0.55, "positions_Å": "Hf102 -7.31 3.30 14.60; O108 -6.17 1.44 15.00; Hf111 -5.71 1.67 17.25; F121 -4.29 2.93 16.37; F123 -5.47 1.81 19.11; F126 -4.25 0.56 16.44; F131 -7.13 0.26 17.08; O132 -6.96 3.19 16.79; H133 -7.41 3.85 17.35"}, {"state": "H₂O", "formula": "H₂O", "bonded_neighbours_Å": {"H1": "O2 0.96"}, "bader_charges_e": {"H1": 0.57, "O2": -1.14}}, {"state": "HF", "formula": "HF", "bonded_neighbours_Å": {"H1": "F2 0.92"}, "bader_charges_e": {"H1": 0.72, "F2": -0.72}}, {"state": "the surface without its Hf atom and 4 F", "formula": "Hf₃₅O₄₈F₄₄", "other_starts_relaxed_by_dft_lie_higher_by_eV": [0.29, 0.32, 0.35, 0.35, 0.69, 0.93, 1.0, 1.0, 1.02, 1.18], "bonded_neighbours_Å": {"F124": "Hf105 1.89", "F126": "Hf111 1.89", "F121": "Hf103 1.89", "Hf105": "F124 1.89, F100 2.22, O93 2.11, O110 2.14, O88 2.18, O86 2.21, O80 2.23", "F123": "Hf106 1.90", "Hf112": "F127 1.87, F116 2.10, F99 2.22, F113 2.43, O85 2.05, O110 2.12, O88 2.14", "Hf106": "F123 1.90, F119 2.18, O89 2.10, O108 2.12, O85 2.14, O91 2.23, O79 2.27"}, "gap_eV": {"r²SCAN+rVV10": 5.04, "HSE06-D3(BJ)": 6.23}, "dipole_e_Å": -0.01, "positions_Å": "Hf105 -3.50 9.35 14.50; Hf106 2.61 13.06 14.53; Hf112 -0.61 10.79 15.18; F121 -6.46 10.78 16.63; F123 2.82 12.85 16.41; F124 -3.72 9.42 16.38; F126 -7.11 7.24 16.94"}, {"state": "HfF₃(OH)", "formula": "HfHOF₃", "bonded_neighbours_Å": {"Hf1": "O5 1.89, F3 1.89, F4 1.89, F2 1.89"}, "bader_charges_e": {"Hf1": 2.76, "F2": -0.7, "F3": -0.7, "F4": -0.7, "O5": -1.28}, "homo_lumo_gap_eV": {"r²SCAN+rVV10": 8.03, "HSE06-D3(BJ)": 8.77}, "positions_Å": "Hf1 8.24 7.80 8.36; F2 9.21 6.35 7.62; F3 6.68 7.12 9.20; F4 9.31 8.65 9.67; O5 7.77 9.03 7.01; H6 7.56 9.65 6.32"}, {"state": "HfF₄", "formula": "HfF₄", "bonded_neighbours_Å": {"Hf1": "F5 1.89, F2 1.89, F4 1.89, F3 1.89"}, "bader_charges_e": {"Hf1": 2.78, "F5": -0.69}}]}, "run_times": ["r²SCAN+rVV10 relaxation in our DFT code, with the learned potential PET-MAD choosing the steps, 36 runs (127 to 133 atoms): 49 to 262 s each on 16 vCPUs (AMD EPYC, AMD EPYC 9755, Intel Xeon, Intel Xeon Platinum 8488C).", "r²SCAN+rVV10 single point in our DFT code, with a search for lower electronic states, 36 runs (127 to 133 atoms): 107 to 436 s each on 16 vCPUs (AMD EPYC, AMD EPYC 9755, Intel Xeon).", "search for low forms with the learned potential PET-MAD and D3(BJ), 9 runs (127 to 133 atoms): 1,113 to 7,821 s each on 16 vCPUs (AMD EPYC, Intel Xeon).", "search for low forms with the learned potential PET-MAD and D3(BJ), 2 runs (132 atoms): 2,645 to 3,143 s each on 32 vCPUs (AMD EPYC).", "rev-vdW-DF2 single point in our DFT code, with a search for lower electronic states, 4 runs (127 to 133 atoms): 71 to 175 s each on 16 vCPUs (AMD EPYC, AMD EPYC 9755).", "RPBE single point in our DFT code, with a search for lower electronic states, 4 runs (127 to 133 atoms): 51 to 153 s each on 16 vCPUs (AMD EPYC, AMD EPYC 9755).", "HSE06-D3(BJ) single point in our DFT code, with a search for lower electronic states, 4 runs (127 to 133 atoms): 23 to 25 s each on one H100.", "ωB97M-V single point in our DFT code, with a search for lower electronic states, 4 runs (127 to 133 atoms): 56 to 66 s each on one H100.", "search for a molecule's low forms with the learned potential OrbMol-v2, 4 runs (2 to 6 atoms): 8 to 20 s each on 8 vCPUs (AMD EPYC, Intel Xeon).", "r²SCAN+rVV10 relaxation of a molecule in our DFT code, with the learned potential OrbMol-v2 choosing the steps, 4 runs (2 to 6 atoms): 12 to 47 s each on 16 vCPUs (AMD EPYC, Intel Xeon).", "r²SCAN+rVV10 single point of a molecule in our DFT code, with a search for lower electronic states, 4 runs (2 to 6 atoms): 32 to 267 s each on 8 vCPUs (AMD EPYC, Intel Xeon).", "rev-vdW-DF2 single point of a molecule in our DFT code, with a search for lower electronic states, 4 runs (2 to 6 atoms): 18 to 53 s each on 8 vCPUs (AMD EPYC).", "RPBE single point of a molecule in our DFT code, with a search for lower electronic states, 4 runs (2 to 6 atoms): 9 to 34 s each on 8 vCPUs (AMD EPYC).", "HSE06-D3(BJ) single point of a molecule in our DFT code, with a search for lower electronic states, 2 runs (2 to 3 atoms): 19 to 20 s each on 8 vCPUs (AMD EPYC).", "ωB97M-V single point of a molecule in our DFT code, with a search for lower electronic states, 2 runs (2 to 3 atoms): 66 s each on 8 vCPUs (AMD EPYC).", "HSE06-D3(BJ) single point of a molecule in our DFT code, with a search for lower electronic states (6 atoms): 43 s on 16 vCPUs (Intel Xeon).", "ωB97M-V single point of a molecule in our DFT code, with a search for lower electronic states (6 atoms): 137 s on 16 vCPUs (Intel Xeon).", "HSE06-D3(BJ) single point of a molecule in our DFT code, with a search for lower electronic states (5 atoms): 11 s on one H200.", "ωB97M-V single point of a molecule in our DFT code, with a search for lower electronic states (5 atoms): 17 s on one H100."]}